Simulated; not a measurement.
{"material": "amorphous SiO₂/largely crystalline HfO₂ with an oxide layer of 75% Nb and 25% Mo", "family": "dipole layers between amorphous silica and largely crystalline hafnia", "design": {"dopant": "Mo", "codopant": "Nb", "share": 75}, "added_cations_1e14_per_cm2": {"Mo": 1.81, "Nb": 5.44}, "method": "Learned potentials made this structure. NEP89 quenched the two films, and PET-MAD relaxed them, and then, with every mass set to 25 u, melted the middle of the stack at 5000 K, held it at 3200 K for 4.5 ps, cooled it to 1400 K in 9 ps and then to 100 K, and relaxed it. r²SCAN at 500 eV (PAW, Γ point, dipole correction) then relaxed it for up to 12 steps, towards 0.12 eV/Å. Atoms tagged 0 stayed where the potentials put them, and those tagged 2 moved as one body. The undoped stacks' and crystalline oxides' values were calculated beforehand in the DFT code, with the same PAW files. A threshold shift is the vacuum step of a blank, which is the same stack with a layer of HfO₂, less this stack's.", "check_against_measurements": "This method missed its check: for six elements, differences between mean shifts were 0.32 V off, where 0.25 was allowed and predicting no change gives 0.44. That supports a large change's direction, and not its size. The other quantities are unchecked. No measured shift was compared for Mo. No measured shift was compared for Nb.", "limits": "There is no silicon channel, gate metal or fixed charge, and the layer was put at the interface by hand. The potentials have no explicit long-range electrostatics. PET-MAD's energies favour large dipoles more than r²SCAN's do, so it probably exaggerates differences between layers. The slab's free faces can set its gap. The melt's height is fixed by an assumed volume for each oxide, which the added thickness mostly repeats.", "note": "This is one small glass. Its step scatters from glass to glass by 0.6 to 1.2 V, depending on the layer, so only the mean of many is a prediction. A state's shares are as the DFT code divides it among the atoms, and another division would give other shares.", "zero_of_the_shifts": "The blank only adds HfO₂ to HfO₂, which should shift nothing, yet its vacuum step lies 0.26 ± 0.05 V from that of the stack with no layer, for an unknown cause. So the zero of these shifts is unsure by about that much, and those from the blank were mostly more negative than the measured ones. This layer's mean shift is negative from the blank and positive from the stack with no layer, so the calculation doesn't show which way it moves a threshold.", "threshold_shift_of_all_cells_V": {"mean": -0.178, "standard_error": 0.065, "cells": 124, "mean_from_the_stack_with_no_layer": 0.084}, "r2SCAN": {"vacuum_step_hafnia_less_silica_eV": -1.399, "slab_gap_eV": 3.009, "highest_filled_state_shares": {"Si": 0.0, "O": 0.95, "Hf": 0.05, "Nb": 0.0, "Mo": 0.0}, "lowest_empty_state_shares": {"Si": 0.0, "O": 0.39, "Hf": 0.04, "Nb": 0.03, "Mo": 0.54}, "threshold_shift_V": 0.778, "largest_force_left_eV_per_angstrom": 0.11, "dopants": {"Mo": {"effective_coordination_number": 3.94, "oxygen_bond_angstrom": 1.804, "share_of_its_oxygens_on_Si": 0.0, "share_of_its_oxygens_on_Hf": 0.62}, "Nb": {"effective_coordination_number": 4.55, "oxygen_bond_angstrom": 1.907, "share_of_its_oxygens_on_Si": 0.24, "share_of_its_oxygens_on_Hf": 0.56}}, "Si_O_Si_bridges": 44, "oxygens_on_one_Si": 8, "O_O_bonds": 0}, "structure_from_the_learned_potentials": {"cell_angstrom": [10.5, 10.5, 30.0], "elements": "Si O O Si Si O O O O Si O O O Si O Si O Si O O O O Si O Si Si Si Si O O Si O O O Si Si Si Si O O O O Si O O O Si O O O O O O O O Si O O O O O O O O O Si O Si O Si O Si O O O Hf O O Hf O Hf Hf Hf O O Hf Hf O Hf O O O Hf O Hf O O O O O Hf Hf O O Hf O Hf O O O O O O Hf Hf O O Hf O O O O O Hf O Hf O O O Hf O Hf O O O Hf Hf O O Hf O O O O O Nb Nb O O O O O O O Nb O O O Nb O O O Mo O O O Nb O O Mo Nb O O", "tags": "01111010111010101101110001110011001101001000010100111111110111100010000121221121212121122221121111212221221111211112212212112222221221121211212111111111111111111111111111111", "positions_angstrom": [[6.169, 8.598, 8.442], [0.563, 0.226, 11.398], [9.849, 3.186, 9.638], [9.67, 10.169, 10.867], [7.807, 6.158, 11.685], [3.147, 6.063, 6.682], [2.813, 5.454, 11.222], [7.966, 6.501, 5.939], [5.407, 8.138, 9.777], [7.414, 9.723, 13.088], [8.376, 6.317, 13.203], [3.481, 0.656, 8.102], [6.406, 6.465, 14.93], [1.668, 5.991, 7.373], [6.314, 9.136, 12.071], [1.436, 3.488, 6.073], [2.212, 9.643, 13.091], [1.668, 0.578, 12.492], [7.749, 8.847, 8.633], [3.834, 5.67, 19.414], [5.002, 1.284, 10.117], [1.562, 7.703, 11.256], [9.06, 3.06, 6.419], [9.16, 4.525, 7.064], [2.323, 1.757, 8.29], [9.814, 4.2, 10.883], [5.305, 5.296, 14.719], [1.648, 6.287, 10.444], [2.502, 4.258, 5.06], [5.231, 5.897, 5.282], [8.877, 7.919, 9.325], [8.283, 4.718, 11.13], [0.892, 1.212, 8.812], [1.892, 6.64, 8.852], [5.512, 7.934, 11.371], [7.859, 7.066, 14.558], [6.396, 6.218, 6.426], [2.535, 8.153, 12.465], [6.425, 4.864, 7.364], [9.197, 1.808, 7.452], [9.205, 4.526, 17.516], [5.918, 7.503, 7.282], [6.14, 3.351, 6.787], [2.119, 2.193, 6.738], [5.834, 2.175, 7.856], [2.901, 2.738, 9.471], [3.899, 4.96, 5.71], [4.041, 8.014, 11.977], [10.445, 3.09, 5.479], [4.702, 3.563, 6.038], [2.275, 7.296, 13.809], [2.906, 1.211, 11.702], [0.259, 5.474, 10.55], [10.337, 3.536, 12.263], [6.228, 6.497, 11.624], [3.78, 2.163, 10.746], [4.254, 3.377, 11.678], [8.983, 0.772, 9.895], [7.493, 2.953, 5.904], [4.688, 5.373, 13.225], [8.408, 7.275, 10.712], [10.014, 8.934, 9.856], [1.045, 1.514, 13.637], [9.209, 6.753, 8.27], [0.376, 6.528, 6.452], [5.028, 0.92, 8.521], [8.739, 9.949, 12.17], [9.854, 1.72, 8.935], [5.696, 10.062, 8.021], [9.309, 6.097, 6.822], [1.32, 4.409, 7.433], [3.504, 4.604, 12.443], [7.364, 10.186, 23.122], [5.618, 9.65, 17.56], [2.11, 2.451, 24.888], [5.614, 3.822, 23.412], [5.12, 3.394, 17.874], [2.079, 0.961, 20.738], [3.866, 6.406, 24.515], [2.216, 8.721, 21.236], [2.113, 3.821, 23.414], [5.795, 10.092, 19.69], [9.113, 9.072, 23.415], [9.166, 1.044, 21.059], [5.616, 5.261, 24.938], [7.381, 2.163, 20.833], [0.296, 7.61, 20.762], [7.362, 7.66, 22.931], [0.366, 6.408, 24.515], [0.361, 7.66, 22.93], [9.113, 7.702, 24.888], [4.037, 8.714, 19.343], [2.321, 9.986, 19.366], [5.615, 0.011, 24.938], [2.251, 4.813, 15.537], [0.487, 9.165, 19.405], [5.632, 6.296, 21.019], [9.07, 3.542, 21.299], [2.11, 7.701, 24.89], [1.86, 6.26, 20.665], [2.113, 9.072, 23.416], [7.365, 6.407, 24.514], [3.858, 7.66, 22.932], [7.353, 0.833, 19.3], [0.364, 1.158, 24.512], [0.363, 10.185, 23.124], [0.337, 2.239, 20.786], [2.591, 8.388, 17.44], [9.347, 10.053, 17.425], [7.364, 6.076, 19.248], [0.36, 2.409, 22.928], [5.333, 6.877, 17.659], [6.86, 0.557, 13.813], [8.981, 4.839, 19.616], [7.396, 7.433, 20.825], [9.113, 0.01, 24.938], [3.857, 2.409, 22.929], [5.755, 4.894, 19.455], [0.365, 4.936, 23.125], [2.114, 0.01, 24.939], [2.167, 3.535, 21.325], [5.611, 2.452, 24.884], [9.181, 6.308, 21.055], [3.826, 7.277, 20.85], [2.116, 5.259, 24.94], [3.864, 1.158, 24.513], [9.111, 2.452, 24.884], [3.864, 4.936, 23.125], [5.611, 7.702, 24.886], [9.114, 3.823, 23.412], [7.376, 3.581, 19.415], [7.364, 1.159, 24.511], [3.863, 10.185, 23.125], [7.424, 8.83, 19.396], [5.634, 8.8, 21.304], [5.613, 9.073, 23.414], [3.824, 2.161, 20.833], [7.359, 2.412, 22.928], [5.414, 3.598, 21.075], [9.057, 10.165, 19.49], [9.115, 5.261, 24.938], [9.139, 8.848, 21.247], [7.364, 4.938, 23.122], [3.041, 3.103, 19.12], [1.58, 5.06, 17.624], [2.091, 8.354, 15.468], [10.113, 5.967, 16.973], [2.456, 4.185, 13.62], [1.212, 6.74, 15.93], [4.077, 8.567, 15.49], [5.59, 1.044, 21.148], [7.56, 1.782, 16.518], [7.753, 8.648, 14.259], [8.484, 2.771, 14.104], [6.861, 2.101, 15.008], [2.177, 0.641, 17.647], [0.199, 4.496, 15.129], [4.902, 1.395, 16.126], [2.1, 4.71, 19.402], [0.945, 9.742, 15.666], [10.349, 1.968, 15.886], [10.152, 6.655, 18.706], [4.52, 8.325, 17.266], [8.873, 6.836, 15.813], [4.05, 5.566, 15.71], [2.773, 3.016, 16.371], [0.257, 0.653, 17.048], [0.331, 3.909, 19.595], [5.955, 3.824, 14.964], [3.972, 2.136, 17.392], [10.316, 2.966, 14.094], [10.46, 1.284, 18.917], [4.209, 0.905, 19.043]]}, "structure_after_r2SCAN": {"cell_angstrom": [10.5, 10.5, 30.0], "elements": "Si O O Si Si O O O O Si O O O Si O Si O Si O O O O Si O Si Si Si Si O O Si O O O Si Si Si Si O O O O Si O O O Si O O O O O O O O Si O O O O O O O O O Si O Si O Si O Si O O O Hf O O Hf O Hf Hf Hf O O Hf Hf O Hf O O O Hf O Hf O O O O O Hf Hf O O Hf O Hf O O O O O O Hf Hf O O Hf O O O O O Hf O Hf O O O Hf O Hf O O O Hf Hf O O Hf O O O O O Nb Nb O O O O O O O Nb O O O Nb O O O Mo O O O Nb O O Mo Nb O O", "tags": "01111010111010101101110001110011001101001000010100111111110111100010000121221121212121122221121111212221221111211112212212112222221221121211212111111111111111111111111111111", "positions_angstrom": [[6.169, 8.598, 8.442], [0.636, 0.133, 11.36], [9.882, 3.195, 9.588], [9.712, 10.132, 10.86], [7.792, 6.078, 11.613], [3.147, 6.063, 6.682], [2.828, 5.429, 11.171], [7.966, 6.501, 5.939], [5.392, 8.108, 9.751], [7.473, 9.587, 13.06], [8.349, 6.158, 13.138], [3.481, 0.656, 8.102], [6.417, 6.304, 14.912], [1.668, 5.991, 7.373], [6.396, 9.018, 12.013], [1.436, 3.488, 6.073], [2.254, 9.564, 13.094], [1.711, 0.493, 12.476], [7.749, 8.847, 8.633], [3.77, 5.408, 19.288], [5.016, 1.255, 10.118], [1.582, 7.695, 11.207], [9.06, 3.06, 6.419], [9.16, 4.525, 7.064], [2.323, 1.757, 8.29], [9.818, 4.17, 10.854], [5.299, 5.158, 14.659], [1.647, 6.267, 10.428], [2.502, 4.258, 5.06], [5.231, 5.897, 5.282], [8.868, 7.908, 9.323], [8.274, 4.66, 11.024], [0.892, 1.212, 8.812], [1.892, 6.64, 8.852], [5.528, 7.857, 11.332], [7.864, 6.901, 14.503], [6.396, 6.218, 6.426], [2.56, 8.095, 12.422], [6.425, 4.864, 7.364], [9.197, 1.808, 7.452], [9.143, 4.288, 17.389], [5.918, 7.503, 7.282], [6.14, 3.351, 6.787], [2.119, 2.193, 6.738], [5.834, 2.175, 7.856], [2.902, 2.715, 9.488], [3.899, 4.96, 5.71], [4.074, 7.971, 11.968], [10.445, 3.09, 5.479], [4.702, 3.563, 6.038], [2.251, 7.152, 13.69], [2.953, 1.16, 11.72], [0.26, 5.461, 10.572], [10.305, 3.459, 12.224], [6.212, 6.399, 11.542], [3.791, 2.123, 10.746], [4.286, 3.348, 11.646], [9.022, 0.772, 9.932], [7.493, 2.953, 5.904], [4.664, 5.349, 13.186], [8.403, 7.245, 10.704], [10.02, 8.907, 9.833], [1.043, 1.419, 13.601], [9.209, 6.753, 8.27], [0.376, 6.528, 6.452], [5.028, 0.92, 8.521], [8.812, 9.881, 12.182], [9.854, 1.72, 8.935], [5.696, 10.062, 8.021], [9.309, 6.097, 6.822], [1.32, 4.409, 7.433], [3.505, 4.567, 12.383], [7.306, 9.922, 22.974], [5.561, 9.426, 17.428], [2.053, 2.187, 24.739], [5.557, 3.558, 23.264], [5.055, 3.13, 17.76], [2.04, 0.712, 20.612], [3.808, 6.142, 24.367], [2.164, 8.469, 21.081], [2.056, 3.557, 23.266], [5.747, 9.843, 19.554], [9.056, 8.809, 23.267], [9.11, 0.789, 20.924], [5.559, 4.997, 24.79], [7.32, 1.914, 20.685], [0.241, 7.347, 20.606], [7.305, 7.397, 22.782], [0.308, 6.144, 24.367], [0.304, 7.396, 22.782], [9.056, 7.438, 24.74], [3.987, 8.471, 19.214], [2.263, 9.746, 19.234], [5.558, -0.253, 24.79], [2.256, 4.603, 15.46], [0.439, 8.911, 19.248], [5.583, 6.042, 20.86], [9.009, 3.281, 21.154], [2.054, 7.437, 24.742], [1.81, 6.001, 20.559], [2.056, 8.808, 23.268], [7.308, 6.143, 24.366], [3.801, 7.396, 22.783], [7.3, 0.588, 19.165], [0.307, 0.894, 24.364], [0.306, 9.921, 22.976], [0.282, 1.973, 20.644], [2.567, 8.198, 17.318], [9.272, 9.847, 17.29], [7.33, 5.835, 19.102], [0.303, 2.145, 22.78], [5.3, 6.649, 17.603], [6.875, 0.386, 13.798], [8.93, 4.585, 19.482], [7.344, 7.179, 20.676], [9.056, -0.253, 24.79], [3.8, 2.145, 22.781], [5.708, 4.666, 19.29], [0.308, 4.673, 22.977], [2.057, -0.254, 24.791], [2.121, 3.293, 21.175], [5.554, 2.188, 24.736], [9.129, 6.052, 20.926], [3.772, 7.022, 20.709], [2.059, 4.995, 24.792], [3.807, 0.894, 24.365], [9.054, 2.188, 24.736], [3.807, 4.672, 22.977], [5.554, 7.438, 24.738], [9.057, 3.559, 23.264], [7.317, 3.343, 19.279], [7.307, 0.895, 24.363], [3.806, 9.921, 22.977], [7.374, 8.584, 19.256], [5.578, 8.535, 21.157], [5.556, 8.809, 23.266], [3.784, 1.913, 20.688], [7.302, 2.148, 22.78], [5.352, 3.347, 20.918], [9.006, 9.922, 19.345], [9.058, 4.997, 24.79], [9.094, 8.591, 21.092], [7.308, 4.674, 22.974], [2.965, 2.84, 18.97], [1.522, 4.796, 17.509], [2.052, 8.151, 15.362], [10.103, 5.7, 16.863], [2.446, 4.097, 13.523], [1.229, 6.529, 15.828], [4.058, 8.281, 15.364], [5.535, 0.782, 21.02], [7.523, 1.678, 16.461], [7.79, 8.483, 14.208], [8.436, 2.602, 14.035], [6.797, 1.937, 14.955], [2.148, 0.427, 17.503], [0.175, 4.313, 15.096], [4.871, 1.176, 15.975], [2.046, 4.448, 19.298], [0.874, 9.526, 15.556], [10.285, 1.777, 15.804], [10.162, 6.39, 18.612], [4.487, 8.084, 17.143], [8.904, 6.639, 15.723], [4.049, 5.348, 15.676], [2.742, 2.784, 16.23], [0.205, 0.42, 16.905], [0.272, 3.652, 19.472], [5.928, 3.672, 14.833], [3.913, 1.872, 17.256], [10.25, 2.815, 14.033], [10.457, 1.021, 18.805], [4.162, 0.661, 18.913]]}, "run_times": ["melt and quench of 2 cells with the learned potential PET-MAD, 64 runs (173 atoms): 2,499 to 8,274 s each on 4 vCPUs (AMD EPYC, Intel Xeon).", "r²SCAN relaxation, 127 runs (173 atoms): 129 to 1,338 s each on 16 vCPUs (AMD EPYC, Intel Xeon).", "HSE06 single point, 4 runs (173 atoms): 445 to 1,099 s each on 16 vCPUs (AMD EPYC, Intel Xeon)."]}